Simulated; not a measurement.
{"formula": "KBePO4", "space_group": "Pna2_1", "property": "lattice thermal conductivity", "of": {"temperature_K": 600}, "method": {"name": "the phonons' Boltzmann equation with three-phonon, four-phonon and isotope scattering, and wave-like tunnelling between branches, on forces from r²SCAN", "program": "The DFT code, phono3py 4.13 and FourPhonon 1.3, with our own scripts for the force constants", "known_error": "In our tests near 300 K, some in PBEsol, crystals that were too anharmonic for this method or had imaginary modes came out at 0.3 to 4 times the measured value."}, "notes": ["An element's sites are numbered in the order in which the structure lists them.", "Wavevectors q are in the reciprocal axes of the conventional cell.", "The remaining notes are on the crystal's structure and ground state.", "The gap in r²SCAN is typically 20 to 30% too narrow, by our tests."], "caution": "Some of these results are doubtful; see the notes after them.", "structure": {"cell": {"a": 8.342, "b": 8.503, "c": 4.93}, "sites": [["K", "4a", 0.0019, 0.2133, 0], ["Be", "4a", 0.1836, 0.4113, 0.5112], ["P", "4a", 0.191, 0.5813, 0.0126], ["O", "4a", 0.009, 0.5914, 0.0126], ["O", "4a", 0.241, 0.2388, 0.6096], ["O", "4a", 0.2474, 0.043, 0.2255], ["O", "4a", 0.2486, 0.4513, 0.2085]], "relaxed_in": "r²SCAN", "starting_structure": "a measured one from the Crystallography Open Database"}, "values": {"conductivity_W_per_m_K": null}, "ground_state": {"method": "r²SCAN", "program": "dft", "energy_above_hull_meV_per_atom": 0, "magnetic_order": "none"}, "notes_on_the_results": {"notes": ["The conductivity isn't settled, since the calculation gives its phonons a mean width of 10.9% of their frequencies, which is too wide for the method, whose limit is 8%. That width may be the method's error, since the crystal has stiff bonds, with phonons up to 1253 cm⁻¹, and where such bonds swing, as in a molecular ion, this method can overstate four-phonon scattering. Without four-phonon scattering, whose calculated rates are unsure once they are so high, the mean width would be 5.1%. The fitted force constants give no imaginary phonon.", "The solution itself came to 1.18 W/(m K), as a mean over directions. That and the figures below may be far off, and count as no values. In our tests, crystals that were too anharmonic mostly came out at 0.4 to 0.9 times their measured conductivities, but CuI at 4 times. The force constants were fitted to the forces in 70 randomly displaced supercells, with Born charges found by perturbation theory with r²SCAN.", "By direction, the solution came to 0.97 W/(m K) along a, 1.23 along b and 1.35 along c.", "The heat capacity is 2.83 MJ/(m³ K). In displacements as large as classical thermal motion's, the cubic forces are 21% of the harmonic ones. The strongest bonds set that figure, which says little of a loosely held atom. Over all the modes, most of which carry little heat, the phonons' widths are on average 10.9% of their frequencies, and would be 5.1% without four-phonon scattering. Four-phonon collisions make 38% of the scattering of those that carry the heat.", "Half of the heat is carried by phonons below 199 cm⁻¹, and nine tenths below 615, in a spectrum that reaches 1253 and whose widest gap runs from 807 to 1012. Half is carried by free paths of over 0.67 nm, in modes that hold 7.4% of the heat capacity. Half is carried by phonons that are faster than 1.9 km/s, and half by those that live longer than 0.41 ps. These medians follow whichever modes still carry the heat, so more scattering can raise them.", "By frequency, in steps of 100 cm⁻¹ from zero, the shares of the heat are 33, 17, 13, 3, 7, 16, 4 and 3%, with 4% above 800. By branch, counted from the lowest at each wavevector, the first 6 carry 8, 6, 7, 6, 4 and 1%, and the other 78 together 68%.", "These are the 8 modes with the largest shares of the heat on this mesh of 225 wavevectors, each with its number of equivalent wavevectors, its frequency, speed and lifetime, and their joint share: branch 1 at q = (0, 0, 1/9), ×2, 28 cm⁻¹, 3.8 km/s, 4.0 ps, 2.6%; branch 1 at q = (1/5, 0, 0), ×2, 27 cm⁻¹, 3.2 km/s, 4.7 ps, 2.4%; branch 2 at q = (0, 1/5, 0), ×2, 35 cm⁻¹, 4.1 km/s, 2.7 ps, 2.2%; branch 5 at q = (1/5, 0, 1/9), ×4, 68 cm⁻¹, 5.6 km/s, 0.85 ps, 2.2%; branch 2 at q = (0, 0, 1/9), ×2, 32 cm⁻¹, 4.0 km/s, 2.0 ps, 1.5%; branch 3 at q = (1/5, 1/5, 1/9), ×8, 53 cm⁻¹, 3.4 km/s, 0.74 ps, 1.3%; branch 4 at q = (1/5, 0, 0), ×2, 38 cm⁻¹, 4.2 km/s, 1.4 ps, 1.2%; branch 4 at q = (1/5, 1/5, 0), ×4, 69 cm⁻¹, 4.4 km/s, 0.77 ps, 1.2%. The modes nearest Γ also stand for the longer waves that the mesh misses, so their shares, and those of the lowest frequencies, depend on the mesh. The four-phonon rates are sampled at random, so the lifetime and share of a mode that is scattered mostly that way can be far off.", "It would be 38% higher without four-phonon scattering, the same with one isotope of each element, and the same by relaxation times, which treat every collision as resisting the flow. Tunnelling between modes gives 65% of it, or 0.77 W/(m K), which is left out of the shares of the heat above. Our own correction for the longest sound waves, which phono3py's mesh samples poorly, gives 3% of the conductivity. In grains of 100 nm, whose walls scatter every phonon, it is 1.17 W/(m K), or 99% as much. That includes 0.77 W/(m K) of tunnelling, which was calculated again with the walls' scattering added to the modes' widths. Of the heat in those grains, tunnelling aside, half is carried below 205 cm⁻¹ and nine tenths below 617, and the lowest three branches carry 20%. With tunnelling, the conductivity within such a grain is 0.96 W/(m K) along a, 1.22 along b and 1.34 along c. Tunnelling isn't calculated again for the mean values without four-phonon scattering and with one isotope of each element, but is held at 0.77 W/(m K).", "By the fitted force constants, the lowest optical mode at Γ is 25 cm⁻¹, with 77% of its kinetic energy on O (34% on O1 and 23% on O2) and 19% on K; and the lowest mode of the waves that double the cell, at q = (1/2, 0, 0), is 51 cm⁻¹, with 51% of its kinetic energy on O (16% on O2 and 14% on O3), 28% on K and 17% on P. Under 40 cm⁻¹ the fit can be off by tens of cm⁻¹, and can hide a weak instability. A mode can be low because its atoms are heavy, so these shares needn't show which atom is held most loosely.", "At 600 K its phonons are strongly damped. Heat then also shifts their frequencies, which is left out, and can change the value by a third or more. The widths and the four-phonon share may be too high, and the conductivity too low, since the crystal has stiff bonds, with phonons up to 1253 cm⁻¹, and where such bonds swing, as in a molecular ion, this method can overstate four-phonon scattering.", "A separate calculation of its harmonic spectrum, by frozen waves, found no imaginary mode at its own wavevectors."]}, "run_times": {"this_property": ["Drawing of randomly displaced supercells: 3 s on 4 vCPUs (AMD EPYC).", "r²SCAN single point, 74 runs: from 6 s (112 atoms, 3 k-points) to 21 s (140 atoms, 4 k-points) on 16 vCPUs (AMD EPYC), summing to 15 min.", "r²SCAN DFPT permittivity and Born charges with their ground state (28 atoms, 24 k-points, further k-points of its own for the field's response): 17 s on 16 vCPUs (AMD EPYC).", "phono3py and FourPhonon, phonon Boltzmann transport with three-phonon scattering and randomly sampled four-phonon processes, after a fit of force constants to given forces (28 atoms, 225 three-phonon q-points): 9.9 min on 16 vCPUs (AMD EPYC).", "Together these used 6.7 vCPU-hours."]}}